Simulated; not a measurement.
{"film": "amorphous In–Ga oxide (In:Ga = 3:1)", "defect": "an oxygen vacancy", "series": "Oxygen vacancies in amorphous In–Ga oxide (In:Ga = 3:1), from site to site", "method": "Plane-wave PAW DFT in our DFT code, at the one k-point (¼, ¼, ¼) and at the film's own fixed lattice. r²SCAN found the structures, with the middle of a smooth cutoff at 330 eV in the searches and then at 540 eV. HSE06, DD-PBE0 and HISS are single points at those structures, at 510 eV. DD-PBE0 has 1/ε∞ = 0.255 of exact exchange, by the film's calculated ε∞, and HISS is a double range-separated hybrid. An even number of electrons was relaxed without spin, and then tested for a lower magnetic state in r²SCAN, but in the hybrids only at saddles with a narrow gap. \"HSE06, relaxed\" is no single point, but has each structure converged again in HSE06. At each charge DFT relaxed starting structures about the site, and for a full shell that stayed there a learned potential proposed more. The lowest form at the site was taken, which needn't be the lowest in the cell. Where hops were searched, it then settled, step by step, into any lower minimum that it reaches with its electrons kept, either over less than 0.2 eV or, if that minimum is no hop away, by a way no higher than its lowest hop. Values are for the settled form unless they say otherwise. A vacancy lies at that O site of the perfect film which is left over when all O are matched to those by the least movement, so it can move while trapped electrons stay on some of the same metals. An ionised one often settles at another site, and its main level then includes that move. Annealing, which wasn't done, would let an ionised one find lower sites and the glass close up further about it, and so raise its levels. A formation energy has the Fermi level at the conduction edge, counts O from ½O₂ and H from ½H₂ at rest, and has Kumagai and Oba's correction for a charge's images. A level (q/q′) is the Fermi level at which those charges tie. Levels are counted from the same method's conduction edge in the perfect cell, with its atoms at rest, so a negative one is in the gap and a positive one in the band. That edge is at Γ, from a 2×2×2 mesh. Electrons that spread over more than a quarter of the atoms are the band's, and give no value. Atoms' shares and charges, lengths and harmonic wavenumbers are r²SCAN's. A free energy adds the ideal gas and three modes for each atom that comes or goes, and no other change in the film's vibrations or edges. To see whether the glass itself had relaxed, each full shell's form was undone, with any missing O put back in the best of up to 25 holes. A form one hop away wasn't, and may include such a gain. It's the end of one of the lowest few hops, and others may end lower. In, Ga and Zn count as bonded to O within 2.65, 2.35 and 2.5 Å, and to H within 2.45, 2.2 and 2.25. A bond to O is broken or made if it passes that by 0.15 Å on both sides. Coordinates are in Å from the O, the vacant site, the H or the middle of two H.", "film's_making": "The film is modelled by 8 cubic, periodic and stoichiometric cells of 180 atoms, with no surface and no hydrogen of their own. A learned potential cooled each from a melt, at 10 K/ps from 1,900 to 700 K, at no pressure. r²SCAN relaxed the cells to zero pressure, though a cube keeps a shear stress of about 1 GPa, and aged them: it put a vacancy (neutral, and +2) or a proton at each O, or a hydride beside each metal atom, relaxed, undid that and relaxed again, and kept any form that was over 0.04 eV lower with no O–O or metal–metal bond. A wider search can still find lower ones. A sputtered or ALD film isn't made so, and its structure may differ.", "known_errors": "At 34 sites r²SCAN's search was repeated with twice the effort and another seed. Of their 60 forms, 49 kept their energy within 0.05 eV. Seven came out lower, by up to 0.4 eV (about 30% of r²SCAN's gap), and four higher, by up to 0.75. Forms in five compositions were relaxed again in cells eight times as large, in r²SCAN at the lower cutoff and with no new search. Some bare vacancies then gave their electrons to the band, and fell by 0.4 to 1.5 eV (30% of r²SCAN's gap or more), so the small cell can hold forms that a film wouldn't. They were all three neutral ones whose filled level lay within 0.3 eV of the conduction edge, three of 13 from there to 0.7, and seven of nine at +1 within 0.6, but none of 13 deeper forms. With electrons kept at the defect, 39 levels moved by 0.05 eV (root mean square; 4% of that gap), and 81 formation energies by 0.06, but 20 others, in which more than five atoms move over 0.5 Å, by 0.18 (15%). At the same structures, 16 r²SCAN levels differed in VASP by 0.04 eV, and 40 formation energies by 0.07 (root mean squares; 3 and 5% of the gap). From each method's conduction edge, 29 levels lay on average 0.57 eV higher in r²SCAN than in the RPA with G₀W₀'s edge, and 0.40 higher in HSE06 (19 and 14% of G₀W₀'s gap). DD-PBE0's and HISS's differed from the RPA's by 2 and 5% of it (root mean squares), though their gaps are 17% wider. Where the ionised vacancy barely stays at its site, how far it settles depends on the search. ", "lab_check": "We found no measured thermodynamic level or formation energy of this defect in an amorphous film, so those and their trends with composition are unchecked. In crystalline ZnO, each method makes the vacancy deep, with no stable +1 charge, as is observed. Its filled level's depth there was 32% (1.0 eV) less than its absorption peak's energy in HSE06, which misses our bar of 0.8 eV, and 9 to 11% less in DD-PBE0 and HISS. With no bar set, 53 neutral vacancies' filled levels in amorphous InGaZnO₄ were compared with the mean optical depths of states in two sorts of transistor, which were put down to vacancies only by comparison with DFT. On average HSE06's were 17 and 31% too shallow, DD-PBE0's 36 and 13% too deep, and HISS's within 15%. HSE06's gap of amorphous InGaZnO₄ is 21% under measured ones, and DD-PBE0's and HISS's are 8 to 9% over.", "cell": {"atoms": "In54 Ga18 O108", "side_Å": 13.27, "film's_density_g/cm³": 6.51}, "site": "cell 1, site 102 (In2Ga2), an O that was chosen at random, apart from its cell's others", "that_O_in_the_perfect_film": {"its_metals_(and_how_many_O_each_has)": "Ga at 1.89 Å (4 O), Ga at 1.98 Å (5 O), In at 2.15 Å (6 O), In at 2.45 Å (6 O)", "Bader_charge_e": -1.32, "electron's_potential_energy_over_the_mean_at_O_eV": -0.24, "atoms_within_3.5_Å_xyz": "O 0.00 0.00 0.00; Ga 0.84 -0.52 1.62; Ga -0.37 -1.21 -1.52; In -2.02 0.69 0.26; In 0.52 1.85 -1.53; O -0.07 0.21 -2.73; O -2.30 -0.83 -1.26; O 1.59 2.27 0.31; O 2.65 -0.49 1.17; O -1.32 2.56 -0.74; O -0.58 -2.86 -0.58; O -0.06 -1.96 2.24; O 2.02 -2.00 -1.42; O 0.95 0.64 3.05; O -1.97 1.84 1.97; O -2.86 -0.96 1.55; Ga 3.11 1.26 0.62"}, "cell's_gap_eV": {"r²SCAN": 1.26, "HSE06": 2.26, "DD-PBE0": 3.0, "HISS": 3.22, "HSE06, relaxed": 2.33}, "calculated_static_permittivity_in_the_correction": 15.0, "charges": [{"charge": "+2", "starting_structures": "29, of which 5 went to another place or bonding", "film's_change": {"furthest_move": "O by 1.48 Å", "move_over_0.5_Å": "9 O, 2 In and 1 Ga", "bonds_broken": "7 In–O", "bonds_made": "5 In–O and 3 Ga–O"}, "atoms_within_3.5_Å_xyz": "O -0.61 -0.68 1.85; In -2.08 0.43 0.58; Ga -0.65 -1.51 -1.74; In 0.45 1.86 -1.62; Ga 1.20 -1.01 2.05; O -0.19 0.08 -2.57; O 1.48 2.14 0.27; O -1.36 2.17 -0.58; O -2.33 -1.03 -0.99; O -0.11 -2.76 -0.55; O 2.64 -0.45 1.06; O 2.15 -1.85 -1.58; Ga 3.12 1.32 0.59; O -2.05 1.80 2.17", "formation_energy_eV": {"r²SCAN": 2.27, "HSE06": 2.32, "DD-PBE0": 2.99, "HISS": 3.45, "HSE06, relaxed": 2.37}, "of_which_the_images'_correction_in_r²SCAN_eV": 0.29, "a_lower_form_one_hop_away": {"hop": "the vacancy moves", "barrier_in_r²SCAN_eV": 0.57, "formation_energy_eV": {"r²SCAN": 1.45, "HSE06": 1.53, "DD-PBE0": 2.2, "HISS": 2.63, "HSE06, relaxed": 1.64}, "notes": ["This site's list of hops leaves it out, as its search keeps only one for each place and each highest saddle.", "As an exception, this one was undone too, in r²SCAN at the lower cutoff, which showed no gain of the film's own of over 0.05 eV."]}}, {"charge": "+1", "starting_structures": "2, of which 2 gave electrons to the conduction band", "no_form": "r²SCAN found none here, and the hybrids weren't tried."}, {"charge": "0", "starting_structures": "35, of which 10 gave electrons to the conduction band", "trapped_electrons": {"of_the_highest_filled_level": "Ga with 3 O has 19% (and gains 0.57 e), In with 5 O has 17% (and gains 0.53 e)", "closest_of_those_metals": "Ga–In at 2.83 Å, against 3.38 in the perfect film"}, "film's_change": {"furthest_move": "In by 0.32 Å"}, "atoms_within_3.5_Å_xyz": "Ga 0.61 -0.43 1.61; In -1.77 0.56 0.42; Ga -0.50 -1.36 -1.68; O -0.11 0.22 -2.56; In 0.48 2.02 -1.65; O 1.54 2.20 0.22; O 2.43 -0.50 1.11; O -2.29 -0.91 -1.18; O -0.43 -2.84 -0.58; O -1.33 2.52 -0.71; O -0.06 -2.01 2.29; O 2.07 -1.88 -1.43; Ga 3.05 1.19 0.58; O 0.92 0.61 3.14; O -2.06 1.90 2.01; O -2.90 -1.01 1.62", "trapped_electrons'_Kohn–Sham_level_eV": {"r²SCAN": -0.28, "HSE06": -0.76, "DD-PBE0": -1.44, "HISS": -1.25, "HSE06, relaxed": -0.87}, "formation_energy_eV": {"r²SCAN": 4.15, "HSE06": 3.97, "DD-PBE0": 4.0, "HISS": 4.45, "HSE06, relaxed": 3.96}}], "level_(+2/0)_from_the_conduction_edge_eV": {"r²SCAN": 0.94, "HSE06": 0.82, "DD-PBE0": 0.5, "HISS": 0.5, "HSE06, relaxed": 0.79}, "that_level_with_the_lower_forms_one_hop_away_eV": {"r²SCAN": 1.35, "HSE06": 1.22, "DD-PBE0": 0.9, "HISS": 0.91, "HSE06, relaxed": 1.16}, "stable_charge_at_the_conduction_edge,_before_any_hop": {"r²SCAN": "+2", "HSE06": "+2", "DD-PBE0": "+2", "HISS": "+2", "HSE06, relaxed": "+2"}, "those_methods_agree_on_it": true, "repeats": [{"method": "Exact exchange with RPA correlation in our DFT code, on r²SCAN's orbitals, with a screening cutoff of 200 eV and at the same k-point and structures. The program warns of so coarse a mesh, but in one InGaZnO₄ cell a 2×2×2 one moved a level and two barriers by under 0.01 eV (about 1% of a barrier). The gap and the edge are G₀W₀'s, on r²SCAN, with a 2×2×2 mesh and a screening cutoff of 100 eV, and the images' correction is r²SCAN's.", "cell's_gap_eV": 2.53, "level_(+2/0)_from_the_conduction_edge_eV": 0.53}], "notes": ["At charge +2, the film doesn't go back once the defect is undone, but in r²SCAN stays 0.30 eV over where it began.", "At charge 0, in r²SCAN, the highest filled level lies over the conduction edge or within 0.3 eV of it, so in a larger cell the band may take its electrons."], "note_on_the_runs": "A run of rough relaxations has up to four, with the time of all and the steps of the longest.", "run_times": ["rough r²SCAN relaxations of a search, in our DFT code, 27 runs (179 to 180 atoms): 93 to 639 s each on 8 vCPUs (AMD EPYC).", "relaxations with a learned potential, and not DFT, 2 runs (179 atoms): 6 to 9 s each on one shared H100.", "r²SCAN relaxation and single point, in our DFT code, 4 runs (179 to 180 atoms): 260 to 329 s each on 8 vCPUs (AMD EPYC, Intel Xeon).", "single points in HSE06, DD-PBE0, HISS, with the search for lower states, in our DFT code, 3 runs (179 to 180 atoms): 38 to 48 s each on one H200.", "HSE06 relaxation and single point, in our DFT code, 3 runs (179 to 180 atoms): 20 to 31 s each on one H200.", "the molecule O₂ in each method, in our DFT code (2 atoms): 43 s on one H200.", "r²SCAN force constants by finite differences, in our DFT code (180 atoms): 294 s on 8 vCPUs (AMD EPYC).", "single point with r²SCAN, then GW, in our DFT code (180 atoms): 39 s on one H200.", "single point with r²SCAN, then the RPA, in our DFT code, 2 runs (179 atoms): 101 to 109 s each on one H200.", "r²SCAN saddle search and single point, in our DFT code (179 atoms): 350 s on 8 vCPUs (Intel Xeon).", "single points in HSE06, DD-PBE0, HISS, with the search for lower states, in our DFT code (179 atoms): 46 s on one H100.", "HSE06 relaxation and single point, in our DFT code (179 atoms): 24 s on one H100.", "rough r²SCAN relaxations of a search, in our DFT code, 14 runs (180 atoms): 136 to 1,228 s each on 4 vCPUs (AMD EPYC, Intel Xeon).", "rough r²SCAN relaxations of a search, in our DFT code (180 atoms): 10 s on one H200.", "r²SCAN relaxation and single point, in our DFT code (180 atoms): 19 s on one H200.", "single points in r²SCAN, HSE06, DD-PBE0, HISS, with the search for lower states, in our DFT code (180 atoms): 139 s on one H200.", "single points in HSE06, with the search for lower states, in our DFT code (180 atoms): 42 s on one H200."]}